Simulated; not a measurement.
{"formula": "YGaGe", "space_group": "P3m1", "property": "plasma frequency and Fermi velocity", "method": {"name": "r²SCAN", "program": "The DFT code and BoltzTraP2 26.3.1", "known_error": "In our tests on 28 metals, its plasma frequencies missed the measured ones by 13% in the median and were mostly too high, most of all in the magnets Fe and FeSn, at 1.7 and 2.6 times the measured."}, "notes": ["BoltzTraP2 interpolated the bands from 2822 irreducible k-points. The sums over the Fermi surface are at 300 K, without spin–orbit coupling. The plasma frequency is Drude's, unscreened. All electrons are taken to have one mean free path λ, which isn't calculated. Correlations that make electrons heavier are left out."], "structure": {"cell": {"a": 4.102, "c": 4.329}, "sites": [["Y", "1a", 0, 0, 0], ["Ga", "1b", "1/3", "2/3", 0.4035], ["Ge", "1c", "2/3", "1/3", 0.5804]], "relaxed_in": "r²SCAN", "starting_structure": "a calculated one from the Alexandria database"}, "values": {"plasma_frequency_eV": 2.35, "rms_fermi_velocity_1e5_m_per_s": 5.91, "resistivity_times_mean_free_path_1e-16_ohm_m2": 56.1, "lowest_plasma_frequency_eV": 2.08, "highest_plasma_frequency_eV": 2.47, "resistivity_times_mean_free_path_along_best_axis_1e-16_ohm_m2": 52.2, "resistivity_times_mean_free_path_along_worst_axis_1e-16_ohm_m2": 66.1}, "ground_state": {"method": "r²SCAN", "program": "dft", "energy_above_hull_meV_per_atom": 5, "magnetic_order": "none"}, "notes_on_the_results": {"notes": ["The plasma frequency is 2.47 eV in the ab plane and 2.08 along c, with a root mean square of 2.35. On their own k-mesh, these sums have 0.13 states per eV and atom at the Fermi level.", "The resistivity times λ is 52.2 × 10⁻¹⁶ Ω m² in the ab plane and 66.1 along c, with a harmonic mean of 56.1."]}, "run_times": {"this_property": ["r²SCAN single point with band energies, 6 runs (3 atoms, 900 k-points): from 12 s (bands at 146 k-points) to 24 s (bands at 972 k-points) on 4 vCPUs (AMD EPYC), summing to 91 s.", "r²SCAN single point with band energies (3 atoms, 900 k-points, bands at 2,822 k-points): 12 s on 16 vCPUs (AMD EPYC).", "BoltzTraP2, band interpolation and Boltzmann transport, 4 runs (3 atoms, 3 bands): from 9 s (146 irreducible k-points) to 78 s (2,822 irreducible k-points) on 4 vCPUs (AMD EPYC), summing to 1.9 min.", "Together these used 17 vCPU-minutes."]}}